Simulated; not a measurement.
{"formula": "NaCHN4·H2O", "space_group": "Pmma", "property": "spin–orbit splittings at the band edges", "method": {"name": "r²SCAN with spin–orbit coupling", "program": "dft", "known_error": "In our tests on 11 semiconductors with no atom heavier than tellurium, r²SCAN's split-off energies were typically 5% under the measured ones (in Carrier and Wei, arXiv:cond-mat/0403409), while its gaps are usually too narrow, and its spin splittings have had only one test against measurement (Sakano et al., arXiv:1205.3005)."}, "notes": ["The bands, and so the gap, were made self-consistent with spin–orbit coupling, with no atom moved.", "The crystal has an inversion, which with time reversal keeps every level twofold, so no band's spins are split.", "Coordinates of k are in the reciprocal axes of the conventional cell.", "The remaining notes are on the crystal's structure and ground state.", "The gap in r²SCAN+rVV10 is typically 20 to 30% too narrow, by our tests."], "values": {"r²SCAN_gap_without_the_coupling_eV": 5.06, "r²SCAN_gap_with_the_coupling_eV": 5.06, "valence_top_at": "Γ", "conduction_bottom_at": "zone-boundary point k = (0, 0.5, 0)", "valence_spin_splitting_meV": 0, "valence_spin_splitting_coefficient_α_eV_Å": 0, "conduction_spin_splitting_meV": 0, "conduction_spin_splitting_coefficient_α_eV_Å": 0}, "structure": {"cell": {"a": 6.236, "b": 5.798, "c": 5.548}, "sites": [["Na", "2a", 0, 0, 0], ["C", "2f", 0.25, 0.5, 0.006], ["O", "2e", 0.25, 0, 0.6819], ["N", "4k", 0.25, 0.31, 0.1411], ["N", "4k", 0.25, 0.3877, 0.3692], ["H", "2f", 0.25, 0.5, 0.8111], ["H", "4k", 0.25, 0.1356, 0.5757]], "relaxed_in": "r²SCAN+rVV10", "starting_structure": "a measured one from the Crystallography Open Database"}, "ground_state": {"method": "r²SCAN+rVV10", "program": "dft", "energy_above_hull_meV_per_atom": 197, "magnetic_order": "none"}, "notes_on_the_results": {"notes": ["Without the coupling, neither edge is a threefold level that lies clear of the other bands, so no split-off energy is given.", "The remaining notes are on the crystal's structure and ground state.", "Its volume ends 6% smaller than in the measured structure from which it began. The calculation leaves out thermal and zero-point expansion."]}, "run_times": {"this_property": ["r²SCAN single point, 2 runs (20 atoms): 8 s (48 k-points) and 13 s (200 k-points) on 4 vCPUs (AMD EPYC).", "r²SCAN single point with band energies (20 atoms, 48 k-points, bands at 84 k-points): 8 s on 16 vCPUs (AMD EPYC).", "r²SCAN single point with band energies, 2 runs (20 atoms, 48 k-points): 9 s (bands at 16 k-points) and 10 s (bands at 13 k-points) on 4 vCPUs (AMD EPYC).", "r²SCAN+SOC single point with band energies (20 atoms, 48 k-points, with a search for the band edges over many further k-points): 7 s on 16 vCPUs (AMD EPYC).", "Together these used 6.7 vCPU-minutes."]}}